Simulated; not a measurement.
{"formula": "BiHgN", "space_group": "C2/m", "property": "band gap", "method": {"name": "HSE06, without phonons or spin–orbit coupling, but for the values that name the coupling", "program": "dft", "known_error": "In our tests HSE06 closed several narrow gaps, of up to 0.3 eV, and an optical one of 0.75 eV. A zero can also be false where the real crystal has a lower symmetry."}, "notes": ["The calculation keeps the crystal's symmetry, so it could miss a gap that needs orbitals or charges to order, or atoms to pair."], "caution": "The crystal's structure or ground state is in some doubt; see the notes after the results.", "structure": {"cell": {"a": 8.692, "b": 5.027, "c": 8.967, "beta": 108.29}, "sites": [["Bi", "4i", 0.0618, 0, 0.1754], ["Hg", "4i", 0.2713, 0, 0.8219], ["N", "4i", 0.4382, 0, 0.5036]], "relaxed_in": "r²SCAN+rVV10", "starting_structure": "a calculated one from the Open Quantum Materials Database"}, "values": {"band_gap_eV": 0.0, "band_gap_with_spin_orbit_eV": 0.0}, "ground_state": {"method": "r²SCAN+rVV10", "program": "dft", "energy_above_hull_meV_per_atom": 152, "band_gap_eV": 0.0, "band_gap_with_spin_orbit_eV": 0.0, "magnetic_order": "none"}, "notes_on_the_results": {"notes": ["The bands touch, cross or nearly do, so any gap is under 0.05 eV.", "The band edges aren't followed once the gap has closed, so how far the bands overlap or have crossed is unknown.", "When HSE06 is made self-consistent with spin–orbit coupling, any gap is still under 0.05 eV.", "The remaining notes are on the crystal's structure and ground state.", "The crystal's relaxation began in space group P-1 with 6 atoms in the primitive cell, and ended within 0.03 Å of the higher symmetry of space group C2/m.", "The ground state's bands, in r²SCAN+rVV10, touch or overlap only slightly, and that functional can close a real gap.", "Spin–orbit coupling takes the ground state's density of states at the Fermi level from 0.04 to 0.13 per eV per atom."]}, "run_times": {"this_property": ["HSE06 single point with band energies (6 atoms, 96 k-points, bands at 11 k-points): 30 s on 16 vCPUs (AMD EPYC).", "HSE06+SOC single point with band energies, 3 runs (6 atoms, 96 k-points): from 35 min (bands at 3 k-points) to 79 min (bands at 15 k-points) on 16 vCPUs (AMD EPYC), summing to 2.7 h.", "Together these used 44 vCPU-hours."]}}